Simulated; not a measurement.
{"material": "amorphous Fe₈₀B₁₃Si₇", "nominal_atomic_percent": {"B": 13.0, "Fe": 80.0, "Si": 7.0}, "how_its_cells_were_made": "The learned potential PET-OMat-S 1.0 cooled 4 melts of about 100 atoms (starting temperature 2500 to 2700 K) at 69 to 74 K/ps, with its pressure corrected to DFT's, to 45% of their starting temperature, and then to 300 K in a few ps. VASP, in r²SCAN at one k-point, with collinear spin from a ferromagnetic start, then relaxed each glass's atoms and volume at 0 K. So fast a quench leaves more disorder than a real glass has, and the composition may really crystallise or unmix.", "cell": "Number 3 of 4. One cell's values scatter about the glass's.", "atoms_in_the_cell": {"B": 14, "Fe": 82, "Si": 7}, "structure": {"method": "A learned potential's quench, relaxed in r²SCAN by VASP.", "cubic_cell_side_angstrom": 10.43, "positions_angstrom": {"B": [[0.02, 8.67, 1.39], [8.1, 8.49, 6.49], [1.41, 6.05, 0.68], [10.27, 5.67, 3.52], [9.13, 4.83, 0.8], [6.48, 1.5, 9.63], [4.41, 2.87, 4.4], [7.91, 2.65, 2.72], [2.02, 3.44, 2.57], [9.94, 9.39, 9.36], [3.89, 5.99, 8.97], [7.8, 0.94, 5.79], [0.2, 2.05, 10.3], [4.91, 0.61, 6.59]], "Fe": [[6.44, 9.74, 5.88], [0.98, 5.57, 5.3], [3.0, 10.13, 6.32], [3.05, 3.78, 0.69], [3.99, 3.91, 8.34], [0.11, 3.42, 3.48], [0.39, 7.69, 3.74], [5.48, 10.23, 10.04], [3.58, 2.32, 6.31], [5.34, 6.14, 7.55], [5.29, 4.95, 10.14], [8.98, 10.18, 7.22], [6.53, 8.57, 1.16], [6.19, 8.81, 3.67], [9.42, 1.23, 2.91], [6.96, 3.87, 1.23], [6.73, 0.77, 7.72], [4.57, 7.93, 5.93], [2.57, 3.9, 4.64], [8.93, 5.17, 5.04], [8.83, 8.1, 0.17], [7.16, 6.85, 5.81], [8.71, 4.73, 2.69], [3.59, 2.12, 2.56], [1.7, 5.43, 2.66], [6.81, 8.42, 8.05], [4.32, 4.47, 2.72], [2.87, 10.3, 2.24], [9.82, 7.49, 5.93], [1.26, 1.45, 6.83], [1.91, 7.93, 1.86], [0.96, 7.78, 9.96], [2.01, 7.77, 5.93], [8.43, 1.95, 9.42], [1.2, 1.73, 1.66], [7.86, 6.93, 3.25], [5.68, 6.38, 1.91], [7.3, 1.13, 1.22], [8.17, 2.82, 4.7], [3.46, 6.43, 0.64], [8.68, 9.33, 4.69], [10.07, 6.57, 1.61], [5.39, 7.45, 9.77], [0.87, 9.1, 7.74], [4.55, 1.51, 8.47], [5.17, 2.51, 0.48], [10.4, 3.41, 8.65], [7.86, 9.99, 9.56], [1.34, 10.06, 0.2], [8.62, 9.23, 2.31], [4.55, 0.6, 4.46], [3.38, 1.06, 0.28], [0.7, 9.7, 5.4], [6.65, 4.52, 3.96], [10.42, 3.39, 5.92], [7.21, 0.65, 3.78], [3.06, 5.8, 6.8], [4.79, 4.68, 5.55], [3.49, 8.92, 0.03], [9.19, 7.8, 8.23], [2.08, 2.41, 9.3], [0.69, 4.05, 0.79], [8.5, 2.48, 7.1], [1.78, 1.43, 4.23], [5.87, 2.42, 3.01], [0.59, 9.97, 2.91], [0.04, 0.81, 8.71], [6.3, 3.33, 8.54], [9.79, 1.15, 5.18], [6.01, 2.26, 5.77], [3.15, 6.56, 4.06], [10.01, 5.81, 9.66], [7.6, 6.18, 0.62], [5.2, 0.17, 2.0], [2.81, 9.06, 4.14], [2.99, 7.77, 8.37], [2.01, 5.18, 9.23], [9.61, 0.29, 0.65], [4.71, 9.39, 7.93], [9.17, 2.79, 1.08], [7.37, 6.14, 8.63], [9.31, 5.31, 7.37]], "Si": [[5.5, 6.53, 4.2], [0.87, 6.64, 7.71], [7.07, 4.45, 6.47], [2.59, 0.06, 8.63], [8.27, 4.21, 9.44], [4.24, 8.24, 2.24], [1.86, 3.84, 7.17]]}}, "density": {"method": "The volume that VASP's r²SCAN gave after the learned potential's quench.", "known_error": "Against 31 measured amorphous metals it was 3% high on average, and its root-mean-square error in a change was 9%.", "g_per_cm3": 7.21}}